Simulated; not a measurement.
{"formula": "BaRhO2", "space_group": "Cmcm", "property": "magnetic moments under pressure", "method": {"name": "r²SCAN, from cells of slightly less and more volume with the shape and atoms relaxed, at 0 K", "program": "dft", "known_error": "In our tests of r²SCAN on three strongly magnetic metals, the net moment's fall with pressure was within 12% of the measured one in two of them, but three times too small in YFe₂, and in 29 crystals whose d ln m/d ln V was 1 or more, another meta-GGA found no magnetic order in half, and typically differed by a factor of two in the rest."}, "notes": ["The remaining notes are on the crystal's structure and ground state.", "Without a U, r²SCAN can turn an insulating oxide or halide with moments into a metal.", "r²SCAN can give a metal moments that are too large, or that the real one lacks, and can choose the wrong order."], "caution": "Some of these results are doubtful; see the notes after them.", "values": {"log_moment_slope_with_log_volume": 0.4, "hydrostatic_bulk_modulus_GPa": 84.6}, "structure": {"cell": {"a": 5.765, "b": 9.348, "c": 5.019}, "sites": [["Ba", "4c", 0, 0.3472, 0.25], ["Rh", "4a", 0, 0, 0], ["O", "8g", 0.2304, 0.0921, 0.25]], "relaxed_in": "r²SCAN", "starting_structure": "a calculated one from the Alexandria database"}, "ground_state": {"method": "r²SCAN", "program": "dft", "energy_above_hull_meV_per_atom": 7, "magnetic_order": "antiferromagnetic", "kind_of_order_is_decided_in_this_method": false}, "notes_on_the_results": {"notes": ["With 2% less and more volume (steps of 0.02 in ln V), and the shape and atoms relaxed, in the same magnetic order, the pressure changes by +1.77 and −1.61 GPa, which is a bulk modulus of 84.6 GPa. Each 1% of volume changes a by 0.42%, b by 0.30% and c by 0.27%.", "The integral of the spin density's size, which is 0.10 μB per atom, changes by −0.84% when squeezed and by +0.76% when stretched, so d ln m/d ln V is 0.40.", "Its elastic constants didn't settle whether the structure is mechanically stable, and these results are for it with its symmetry kept.", "The remaining notes are on the crystal's structure and ground state.", "The magnetic order is undecided, since the lowest states are too close to rank with confidence."]}, "run_times": {"this_property": ["r²SCAN relaxation in a fixed cell, 7 runs (32 atoms, 168 k-points, spin-polarised): from 78 s (1 step) to 2.8 min (4 steps) on 16 vCPUs (AMD EPYC), summing to 17 min."]}}